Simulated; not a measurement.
{"formula": "BaMn2Sb2", "space_group": "I4/mmm", "property": "sound speeds, the Debye temperature, and rough estimates of the thermal conductivity", "method": {"name": "Christoffel's equation for sound, starting from the crystal as relaxed in revTPSS", "program": "VASP 6.6.1 for the ground state", "in_general": "The elastic constants, from strained cells in the ground state's own method, give the speeds and the Debye temperature. Cahill's model gives the conductivity of a glass, and Slack's formula a rough one for the crystal, with no scattering calculated and the anharmonicity guessed from Poisson's ratio. In our test on 51 measured crystals, with r²SCAN's elastic constants, Slack's was typically off by a factor of 2.6, either way. The ground state's own program gives the stresses. Our own scripts fit the elastic constants to them, and apply the published formulas."}, "values": {"longitudinal_sound_speed_of_a_polycrystal_in_km/s": null, "shear_sound_speed_of_a_polycrystal_in_km/s": null, "Debye_mean_of_the_sound_speeds_in_km/s": null, "highest_sound_speed_in_any_direction_in_km/s": null, "lowest_sound_speed_in_any_direction_in_km/s": null, "acoustic_impedance_of_a_polycrystal_in_MRayl": null, "Debye_temperature_from_the_elastic_constants_in_K": null, "least_lattice_thermal_conductivity_at_300_K_by_Cahill's_model_in_W/(m_K)": null, "lattice_thermal_conductivity_at_300_K_by_Slack's_formula_in_W/(m_K)": null}, "structure": {"cell": {"a": 4.495, "c": 13.115}, "sites": [["Ba", "2a", 0, 0, 0], ["Mn", "4d", 0, 0.5, 0.25], ["Sb", "4e", 0, 0, 0.3673]], "relaxed_in": "revTPSS", "starting_structure": "a calculated one from the Materials Project"}, "notes_on_the_results": {"notes": ["Sound, from the elastic constants by VASP's revTPSS: not settled. This state's structure is not its own minimum, so it has no elastic constants."]}}